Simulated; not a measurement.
{"formula": "Bi8Se9", "space_group": "R-3m", "property": "dilute substitutional solute", "of": {"solute": "Al"}, "method": {"name": "r²SCAN+rVV10 supercell, relaxed in a fixed cell and corrected for its strain", "program": "dft", "known_error": "In pure non-magnetic metals, plain r²SCAN missed 22 measured heats of solution by 0.13 eV on average and up to 0.5, 32 changes of volume by 0.6 Å³ and up to 3.8, with transition metals' the worst, and 18 bindings with a vacancy by 0.07 eV and up to 0.2, and all three heats at saturation were 0.3 to 0.7 eV too high; no compound was checked."}, "notes": ["One atom of Al took the place of one of Bi or Se in a supercell of 136 atoms that repeats every 11.1 Å, and the atoms were relaxed in the fixed cell. Each of nine unlike sites was calculated.", "An element's sites are numbered in the order in which the structure lists them.", "The values leave out spin–orbit coupling."], "caution": "Some of these results are doubtful; see the notes after them.", "structure": {"cell": {"a": 4.19, "c": 99.802}, "sites": [["Bi", "6c", 0, 0, 0.1154], ["Bi", "6c", 0, 0, 0.1755], ["Bi", "6c", 0, 0, 0.3525], ["Bi", "6c", 0, 0, 0.4106], ["Se", "3a", 0, 0, 0], ["Se", "6c", 0, 0, 0.0621], ["Se", "6c", 0, 0, 0.2367], ["Se", "6c", 0, 0, 0.2989], ["Se", "6c", 0, 0, 0.4643]], "relaxed_in": "r²SCAN+rVV10", "starting_structure": "a calculated one from the Materials Project"}, "values": {"replaces": "Bi", "site": ["Bi", "6c", 0, 0, 0.3525], "heat_of_solution_from_its_element_eV": -0.74, "chemical_potential_of_the_replaced_atom_for_that_heat_from_its_element_eV": 0.0, "heat_of_solution_at_saturation_eV": 0.79, "change_of_volume_Å3_per_solute_atom": -11.8}, "ground_state": {"method": "r²SCAN+rVV10", "program": "dft", "energy_above_hull_meV_per_atom": 4, "magnetic_order": "none"}, "notes_on_the_results": {"notes": ["Its heat of solution on Bi3 is −0.74 eV, counted from fcc Al (space group Fm-3m), so dissolving it gives off heat. That is for the growth of the host that favours the solute most, with a chemical potential, counted from the element at 0 K, of 0.00 eV for Bi, in equilibrium with elemental Bi. The heat would be −0.72 eV on Bi1, −0.72 eV on Bi4, 1.11 eV on Bi2, 1.22 eV on Se5, 1.27 eV on Se2, 1.66 eV on Se4, 2.04 eV on Se3 and 2.36 eV on Se1, in the growth that favours each. At saturation the heat on Bi3 is 0.79 eV, with chemical potentials, counted from the elements at 0 K, of −1.53 eV for Al and 0.00 eV for Bi, in equilibrium with elemental Bi, solid Bi₂Se₃ from the Materials Project and solid BiAl₂Se₄ from the Materials Project. The higher the heat at saturation, the less dissolves.", "With the Al on Bi3, relaxing moves the nearest atoms: 6 Se by 0.25 to 0.40 Å inwards. The Al ends 0.21 Å off the site, and as nearest neighbours has 6 Se at 2.58 to 2.70 Å. By the cell's stress and the host's bulk modulus, each atom of Al would shrink the crystal by 11.8 Å³, or 40% of a mean atom's volume. The solute is set against the supercell relaxed without it, which lies 0.03 eV above the undistorted crystal. This state has no moments, and no run started with one on the solute.", "On Bi1 the Al would change the volume by −11.3 Å³, has next to no moment, and has 6 Se at 2.60 to 2.68 Å. On Bi4 it would change the volume by −11.9 Å³, has next to no moment, and has 6 Se at 2.58 to 2.72 Å. On Bi2 it would change the volume by −1.1 Å³, ends 0.65 Å off the site, has next to no moment, and has 3 Bi at 2.72 Å. On Se5 it would change the volume by −12.5 Å³, has next to no moment, and has 6 Bi at 2.85 to 3.21 Å.", "No site between the atoms was calculated. Each cell was relaxed again after the Al had been pushed 0.3 Å off its place, so that no symmetry could hold it. That gained no more than 0.02 eV. A lower form may still have been missed. Zero-point motion and the entropy of vibrations are left out.", "Only the neutral solute was calculated. The host's bands only touch or overlap slightly, so the real crystal may have a gap, and a charged solute may then cost less.", "The remaining notes are on the crystal's structure and ground state.", "The ground state's bands, in r²SCAN+rVV10, touch or overlap only slightly, and that functional can close a real gap.", "Spin–orbit coupling takes the ground state's density of states at the Fermi level from 0.04 to 0.09 per eV per atom."]}, "run_times": {"this_property": ["Choice of a supercell: 2 s on 16 vCPUs (AMD EPYC).", "r²SCAN+rVV10 single point (17 atoms, 96 k-points): 29 s on 16 vCPUs (AMD EPYC).", "r²SCAN+rVV10 single point, 29 runs: from 28 s (17 atoms, 96 k-points) to 9.8 min (136 atoms, 12 k-points, spin-polarised) on 16 vCPUs (AMD EPYC), summing to 2.3 h.", "r²SCAN+rVV10 relaxation in a fixed cell, 29 runs (136 atoms, 4 k-points): from 2.4 min (6 steps) to 8.1 min (12 steps) on 16 vCPUs (AMD EPYC), summing to 2.3 h.", "Together these used 74 vCPU-hours.", "Its runs, timed or not, include those on the perfect crystal, but not any shared ones behind its elements' energies and its competing phases."]}}